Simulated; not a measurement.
{"series": "A molecule breaks one of a surface atom's bonds (the etchant: HF; the surface: amorphous SiO₂ with 1.4 free OH per nm²; the site: 2; the bond: to *O (a back bond); the atom's end groups: F₃; the atom's bonds to the solid: 1; the earlier steps: 2 × HF)", "what_changes": "the proton's relay", "about": "These values are gathered from the members' own records, and the series may have further members that aren't given here. A pair of members is compared in the methods that have both. The methods disagree on it if two put it in opposite orders, each by more than any stated margin, and it's otherwise too close to tell if one is within that margin. Signs are counted likewise. A percentage is null where the mean size is within the margin. Agreement between methods doesn't show that they're right.", "quantities": [{"quantity": "the barrier from the lowest earlier minimum on the surface to the saddle, in eV", "methods_and_checks": ["Plane-wave PAW DFT on slabs in VASP 6.6.1, with no zero-point terms. A learned potential proposed the structures, r²SCAN+rVV10 converged them, and any other method is a single point on those. Where 17 saddles from the same search were set against experiments, mostly for small molecules on silicon and metals, r²SCAN+rVV10's energy from the gas was off by 0.38 eV on average (70% of their mean size), and too low in 16. Against seven measured activation energies of eliminations from silanes, halodisilanes and germanes in the gas, r²SCAN+rVV10 with zero-point terms was off by 0.18 eV on average (8%), and missed our mark on the changes between like reactions (0.28 eV off, or about 100% of their mean size). On those molecules ωB97M-V (7%) and CCSD(T) (5%) met our marks. The highest step of one atom's removal didn't predict the measured activation energies of eight whole etches of Si and SiO₂, and missed our mark. Three of those, all by halogens or their atoms, had a stage for which no path to a stable product was found, and the other five were off by 0.8 eV on average (about 80%). These checks, and any counts of repeated searches, are from calculations in our DFT code, another code. The quickest 26 of 28 steps that were searched afresh in both codes had the same sort of outcome, though in one a search found only a part of the path. Their r²SCAN+rVV10 barriers and other energies differed by a mean 0.018 eV (under 2%), and by at most 0.05 eV but for two reaction energies (0.13 and 0.28 eV), whose searches probably found different products. The other 2 weren't compared. RPBE has no dispersion term, so can put a state that dispersion binds, as it does a large adsorbed molecule, far too high. The methods' agreement is therefore also counted without it. A value “on a cluster” is a hybrid's on the slab, corrected to the named method on a cluster that is cut from it, and so isn't independent of that hybrid's."]}, {"quantity": "the largest rise on the whole way from the reactants to the products, any desorption included, in eV", "methods_and_checks": ["Plane-wave PAW DFT on slabs in VASP 6.6.1, with no zero-point terms. A learned potential proposed the structures, r²SCAN+rVV10 converged them, and any other method is a single point on those. Where 17 saddles from the same search were set against experiments, mostly for small molecules on silicon and metals, r²SCAN+rVV10's energy from the gas was off by 0.38 eV on average (70% of their mean size), and too low in 16. Against seven measured activation energies of eliminations from silanes, halodisilanes and germanes in the gas, r²SCAN+rVV10 with zero-point terms was off by 0.18 eV on average (8%), and missed our mark on the changes between like reactions (0.28 eV off, or about 100% of their mean size). On those molecules ωB97M-V (7%) and CCSD(T) (5%) met our marks. The highest step of one atom's removal didn't predict the measured activation energies of eight whole etches of Si and SiO₂, and missed our mark. Three of those, all by halogens or their atoms, had a stage for which no path to a stable product was found, and the other five were off by 0.8 eV on average (about 80%). These checks, and any counts of repeated searches, are from calculations in our DFT code, another code. The quickest 26 of 28 steps that were searched afresh in both codes had the same sort of outcome, though in one a search found only a part of the path. Their r²SCAN+rVV10 barriers and other energies differed by a mean 0.018 eV (under 2%), and by at most 0.05 eV but for two reaction energies (0.13 and 0.28 eV), whose searches probably found different products. The other 2 weren't compared. RPBE has no dispersion term, so can put a state that dispersion binds, as it does a large adsorbed molecule, far too high. The methods' agreement is therefore also counted without it. A value “on a cluster” is a hybrid's on the slab, corrected to the named method on a cluster that is cut from it, and so isn't independent of that hybrid's."]}, {"quantity": "the saddle's energy from the gas, in eV", "methods_and_checks": ["Plane-wave PAW DFT on slabs in VASP 6.6.1, with no zero-point terms. A learned potential proposed the structures, r²SCAN+rVV10 converged them, and any other method is a single point on those. Where 17 saddles from the same search were set against experiments, mostly for small molecules on silicon and metals, r²SCAN+rVV10's energy from the gas was off by 0.38 eV on average (70% of their mean size), and too low in 16. Against seven measured activation energies of eliminations from silanes, halodisilanes and germanes in the gas, r²SCAN+rVV10 with zero-point terms was off by 0.18 eV on average (8%), and missed our mark on the changes between like reactions (0.28 eV off, or about 100% of their mean size). On those molecules ωB97M-V (7%) and CCSD(T) (5%) met our marks. The highest step of one atom's removal didn't predict the measured activation energies of eight whole etches of Si and SiO₂, and missed our mark. Three of those, all by halogens or their atoms, had a stage for which no path to a stable product was found, and the other five were off by 0.8 eV on average (about 80%). These checks, and any counts of repeated searches, are from calculations in our DFT code, another code. The quickest 26 of 28 steps that were searched afresh in both codes had the same sort of outcome, though in one a search found only a part of the path. Their r²SCAN+rVV10 barriers and other energies differed by a mean 0.018 eV (under 2%), and by at most 0.05 eV but for two reaction energies (0.13 and 0.28 eV), whose searches probably found different products. The other 2 weren't compared. RPBE has no dispersion term, so can put a state that dispersion binds, as it does a large adsorbed molecule, far too high. The methods' agreement is therefore also counted without it. A value “on a cluster” is a hybrid's on the slab, corrected to the named method on a cluster that is cut from it, and so isn't independent of that hybrid's."], "members": [{"member": "HF", "note": "Its own record lists a doubt. Its adsorbed state has a molecule bonded to another atom than the reacting one, and a rise from there includes any release of that. ", "r²SCAN+rVV10": -0.22, "HSE06-D3(BJ)": 0.15, "rev-vdW-DF2": -0.02, "RPBE": 1.04, "ωB97M-V on a cluster": 0.08}, {"member": "H₂O", "note": "Only a later part of the step has a saddle. Its adsorbed state has a molecule bonded to another atom than the reacting one, and a rise from there includes any release of that. "}, {"member": "NH₃", "note": "Only a later part of the step has a saddle."}, {"member": "a group of the surface", "note": "Its own record lists a doubt.", "r²SCAN+rVV10": 1.4, "CCSD(T) on a cluster": 1.75, "HSE06-D3(BJ)": 1.6, "rev-vdW-DF2": 1.39, "RPBE": 1.79, "ωB97M-V on a cluster": 1.6}, {"member": "none", "note": "Its own record lists a doubt. Its adsorbed state has a molecule bonded to another atom than the reacting one, and a rise from there includes any release of that.", "r²SCAN+rVV10": 0.54, "HSE06-D3(BJ)": 0.75, "rev-vdW-DF2": 0.6, "RPBE": 1.12, "ωB97M-V on a cluster": 0.75}], "agreement": {"margin": 0.03, "all methods but RPBE and ωB97M-V on a cluster and CCSD(T) on a cluster": {"on_each_member's_sign": {"agree": 2, "disagree": 1}, "on_each_pair's_order": {"agree": 3, "disagree": 0}}, "all methods": {"on_each_member's_sign": {"agree": 2, "disagree": 1}, "on_each_pair's_order": {"agree": 3, "disagree": 0}}, "HSE06-D3(BJ) against r²SCAN+rVV10": {"on_each_member's_sign": {"agree": 2, "disagree": 1}, "on_each_pair's_order": {"agree": 3, "disagree": 0}, "mean_difference": 0.26, "mean_absolute_difference_as_percent_of_the_mean_size": 36.1, "mean_absolute_difference_in_changes_between_members_as_percent_of_their_mean_size": 10.5}, "rev-vdW-DF2 against r²SCAN+rVV10": {"on_each_member's_sign": {"agree": 2, "disagree": 0, "too_close_to_tell": 1}, "on_each_pair's_order": {"agree": 3, "disagree": 0}, "mean_difference": 0.0833, "mean_absolute_difference_as_percent_of_the_mean_size": 12.5, "mean_absolute_difference_in_changes_between_members_as_percent_of_their_mean_size": 13.0}, "RPBE against r²SCAN+rVV10": {"on_each_member's_sign": {"agree": 2, "disagree": 1}, "on_each_pair's_order": {"agree": 3, "disagree": 0}, "mean_difference": 0.743, "mean_absolute_difference_as_percent_of_the_mean_size": 103.2, "mean_absolute_difference_in_changes_between_members_as_percent_of_their_mean_size": 53.7}, "ωB97M-V on a cluster against r²SCAN+rVV10": {"on_each_member's_sign": {"agree": 2, "disagree": 1}, "on_each_pair's_order": {"agree": 3, "disagree": 0}, "mean_difference": 0.237, "mean_absolute_difference_as_percent_of_the_mean_size": 32.9, "mean_absolute_difference_in_changes_between_members_as_percent_of_their_mean_size": 6.2}}}, {"quantity": "the adsorption energy, in eV"}, {"quantity": "the reaction energy, in eV", "methods_and_checks": ["Plane-wave PAW DFT on slabs in VASP 6.6.1, with no zero-point terms. A learned potential proposed the structures, r²SCAN+rVV10 converged them, and any other method is a single point on those. Where 17 saddles from the same search were set against experiments, mostly for small molecules on silicon and metals, r²SCAN+rVV10's energy from the gas was off by 0.38 eV on average (70% of their mean size), and too low in 16. Against seven measured activation energies of eliminations from silanes, halodisilanes and germanes in the gas, r²SCAN+rVV10 with zero-point terms was off by 0.18 eV on average (8%), and missed our mark on the changes between like reactions (0.28 eV off, or about 100% of their mean size). On those molecules ωB97M-V (7%) and CCSD(T) (5%) met our marks. The highest step of one atom's removal didn't predict the measured activation energies of eight whole etches of Si and SiO₂, and missed our mark. Three of those, all by halogens or their atoms, had a stage for which no path to a stable product was found, and the other five were off by 0.8 eV on average (about 80%). These checks, and any counts of repeated searches, are from calculations in our DFT code, another code. The quickest 26 of 28 steps that were searched afresh in both codes had the same sort of outcome, though in one a search found only a part of the path. Their r²SCAN+rVV10 barriers and other energies differed by a mean 0.018 eV (under 2%), and by at most 0.05 eV but for two reaction energies (0.13 and 0.28 eV), whose searches probably found different products. The other 2 weren't compared. RPBE has no dispersion term, so can put a state that dispersion binds, as it does a large adsorbed molecule, far too high. The methods' agreement is therefore also counted without it. A value “on a cluster” is a hybrid's on the slab, corrected to the named method on a cluster that is cut from it, and so isn't independent of that hybrid's. A relay comes back unchanged, so it can't change this energy. Any differences here only show which forms of the surface and the product each case's search found."], "members": [{"member": "HF", "note": "Its own record lists a doubt. Its adsorbed state has a molecule bonded to another atom than the reacting one, and a rise from there includes any release of that. It's to the lowest product found. The path's own is +0.07 eV in r²SCAN+rVV10.", "r²SCAN+rVV10": -0.11, "HSE06-D3(BJ)": -0.04, "rev-vdW-DF2": -0.15, "RPBE": -0.47}, {"member": "H₂O", "note": "Its own record lists a doubt. Its adsorbed state has a molecule bonded to another atom than the reacting one, and a rise from there includes any release of that. It's to the lowest product found. The path's own is -0.04 eV in r²SCAN+rVV10.", "r²SCAN+rVV10": -0.12, "HSE06-D3(BJ)": -0.04, "rev-vdW-DF2": -0.15, "RPBE": -0.47}, {"member": "NH₃", "note": "Its own record lists a doubt. It's to the lowest product found. The path's own is -0.04 eV in r²SCAN+rVV10.", "r²SCAN+rVV10": -0.12, "HSE06-D3(BJ)": -0.04, "rev-vdW-DF2": -0.15, "RPBE": -0.47}, {"member": "a group of the surface", "note": "Its own record lists a doubt. It's to the lowest product found. The path's own is +0.00 eV in r²SCAN+rVV10.", "r²SCAN+rVV10": -0.11, "HSE06-D3(BJ)": -0.03, "rev-vdW-DF2": -0.15, "RPBE": -0.47}, {"member": "none", "note": "Its own record lists a doubt. Its adsorbed state has a molecule bonded to another atom than the reacting one, and a rise from there includes any release of that. It's to the lowest product found. The path's own is +0.00 eV in r²SCAN+rVV10.", "r²SCAN+rVV10": -0.12, "HSE06-D3(BJ)": -0.03, "rev-vdW-DF2": -0.15, "RPBE": -0.47}], "agreement": {"margin": 0.03, "all methods but RPBE": {"on_each_member's_sign": {"agree": 3, "disagree": 0, "too_close_to_tell": 2}, "on_each_pair's_order": {"agree": 0, "disagree": 0, "too_close_to_tell": 10}}, "all methods": {"on_each_member's_sign": {"agree": 3, "disagree": 0, "too_close_to_tell": 2}, "on_each_pair's_order": {"agree": 0, "disagree": 0, "too_close_to_tell": 10}}, "HSE06-D3(BJ) against r²SCAN+rVV10": {"on_each_member's_sign": {"agree": 3, "disagree": 0, "too_close_to_tell": 2}, "on_each_pair's_order": {"agree": 0, "disagree": 0, "too_close_to_tell": 10}, "mean_difference": 0.08, "mean_absolute_difference_as_percent_of_the_mean_size": 69.0, "mean_absolute_difference_in_changes_between_members_as_percent_of_their_mean_size": null}, "rev-vdW-DF2 against r²SCAN+rVV10": {"on_each_member's_sign": {"agree": 5, "disagree": 0}, "on_each_pair's_order": {"agree": 0, "disagree": 0, "too_close_to_tell": 10}, "mean_difference": -0.034, "mean_absolute_difference_as_percent_of_the_mean_size": 29.3, "mean_absolute_difference_in_changes_between_members_as_percent_of_their_mean_size": null}, "RPBE against r²SCAN+rVV10": {"on_each_member's_sign": {"agree": 5, "disagree": 0}, "on_each_pair's_order": {"agree": 0, "disagree": 0, "too_close_to_tell": 10}, "mean_difference": -0.354, "mean_absolute_difference_as_percent_of_the_mean_size": 305.2, "mean_absolute_difference_in_changes_between_members_as_percent_of_their_mean_size": null}}}]}